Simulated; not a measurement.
{"formula": "HfSeS", "space_group": "P2_1/m", "property": "band gap", "method": {"name": "HSE06, without phonons or spin–orbit coupling, but for the values that name the coupling", "program": "dft", "known_error": "In our tests on 150 semiconductors to which it gave 1 to 4 eV, HSE06 missed the measured gap by 0.3 eV on average, and was up to about 1 eV too narrow in ionic ones."}, "notes": ["HSE06's band edges were sought on its k-mesh, at points where the ground state's bands lie at or near their edges, and where its own levels pointed to a narrower gap. So a place that symmetry doesn't fix is usually taken from those bands, and is only rough.", "The change that spin–orbit coupling makes to the gap is from HSE06 made self-consistent with it.", "In our tests on 16 gaps under 4 eV, HSE06 with the coupling was 0.2 eV narrower than measured on average, and it can be 1 eV narrower in an ionic crystal.", "Coordinates of k are in the reciprocal axes of the conventional cell."], "values": {"band_gap_eV": 1.43, "gap_type": "indirect", "valence_top_at": "Γ", "conduction_bottom_at": "near k = (0.5, 0.47, −0.5)", "least_direct_gap_eV": 1.61, "least_direct_gap_at": "Γ", "band_gap_with_spin_orbit_eV": 1.31, "least_direct_gap_with_spin_orbit_eV": 1.49}, "structure": {"cell": {"a": 6.388, "b": 3.691, "c": 6.099, "beta": 90.73}, "sites": [["Hf", "2e", 0.2452, 0.25, 0.0035], ["Se", "2e", 0.5867, 0.25, 0.2583], ["S", "2e", 0.9137, 0.25, 0.7671]], "relaxed_in": "r²SCAN+rVV10", "starting_structure": "a calculated one from the Alexandria database"}, "ground_state": {"method": "r²SCAN+rVV10", "program": "dft", "energy_above_hull_meV_per_atom": 2, "band_gap_eV": 1.01, "band_gap_with_spin_orbit_eV": 0.91, "magnetic_order": "none"}, "run_times": {"this_property": ["HSE06 single point with band energies, 2 runs (6 atoms): 16 s (45 k-points, bands at 1 k-point) and 36 s (108 k-points, bands at 7 k-points) on 16 vCPUs (AMD EPYC).", "HSE06+SOC single point with band energies (6 atoms, 45 k-points, bands at 1 k-point): 77 s on 16 vCPUs (AMD EPYC).", "Together these used 34 vCPU-minutes."]}}